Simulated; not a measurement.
{"formula": "BaMg2(PO4)2", "space_group": "R-3", "property": "lattice thermal conductivity", "of": {"temperature_K": 300}, "method": {"name": "the phonons' Boltzmann equation with three-phonon, four-phonon and isotope scattering, and wave-like tunnelling between branches, on forces from r²SCAN", "program": "The DFT code, phono3py 4.13 and FourPhonon 1.3, with our own scripts for the force constants", "known_error": "In our test of r²SCAN near 300 K on 44 crystals that are bonded in three dimensions, it lay typically 13% above single crystals' measured values and 50% above polycrystals', and one in ten was off by a factor of 2."}, "notes": ["The crystal is taken as perfectly ordered, and any mixing of its elements on one kind of site, as in a solid solution, would usually lower the conductivity, and greatly if their masses differ widely.", "The conductivity is a mean over directions, for the perfect lattice as it is at 0 K, whether or not that survives to this temperature.", "The force constants were fitted to the forces in 108 randomly displaced supercells, with Born charges found by perturbation theory with r²SCAN.", "The strongest bonds set the cubic forces' share, which says little of a loosely held atom.", "The carriers' medians are weighted by the heat that each mode carries, and that of the free path needn't be the product of the other two. These medians follow whichever modes still carry the heat, so more scattering can raise them.", "The carriers' speed along a direction is only its part that way, and the figures that name no direction are of the mean.", "Branches are counted from the lowest at each wavevector.", "The phonons' mesh has 729 wavevectors, and a listed mode's share of the heat is that of all its equivalent wavevectors together. The modes nearest Γ also stand for the longer waves that the mesh misses, so their shares, and those of the lowest frequencies, depend on the mesh.", "Tunnelling between branches is in the conductivity, and is left out of the shares of the heat and of the medians.", "An element's sites are numbered in the order in which the structure lists them.", "Wavevectors q are in the reciprocal axes of the conventional cell.", "The remaining notes are on the crystal's structure and ground state.", "The gap in r²SCAN is typically 20 to 30% too narrow, by our tests."], "structure": {"cell": {"a": 4.85, "c": 23.14}, "sites": [["Ba", "3a", 0, 0, 0], ["Mg", "6c", 0, 0, 0.1704], ["P", "6c", 0, 0, 0.4267], ["O", "6c", 0, 0, 0.3613], ["O", "18f", 0.0117, 0.3087, 0.551]], "relaxed_in": "r²SCAN", "starting_structure": "a calculated one from the Open Quantum Materials Database"}, "values": {"conductivity_W_per_m_K": 4.7, "conductivity_by_axis_W_per_m_K": {"a": 5.9, "b": 5.9, "c": 2.2}, "isotopically_pure_conductivity_W_per_m_K": 4.7, "conductivity_in_100_nm_grains_W_per_m_K": 3.8, "conductivity_by_axis_within_one_100_nm_grain_W_per_m_K": {"a": 4.9, "b": 4.9, "c": 1.5}, "frequency_below_which_heat_is_carried_in_100_nm_grains_cm-1": {"50%": 139, "90%": 366}, "percent_of_heat_by_the_lowest_three_branches_in_100_nm_grains": 37, "lattice_thermal_diffusivity_mm2_per_s": 2.0, "isochoric_heat_capacity_MJ_per_m3_K": 2.28, "heat_carriers": {"median_free_path_nm": 9.6, "median_speed_km_per_s": 3.2, "median_lifetime_ps": 2.9, "percent_of_heat_capacity_that_carries_half_the_heat": 2.7}, "heat_carriers_along_the_best_direction": {"median_speed_km_per_s": 2.4, "median_lifetime_ps": 2.3, "percent_of_heat_capacity_that_carries_half_the_heat": 1.9}, "heat_carriers_along_the_worst_direction": {"median_speed_km_per_s": 2.0, "median_lifetime_ps": 12, "percent_of_heat_capacity_that_carries_half_the_heat": 0.21}, "frequency_below_which_heat_is_carried_cm-1": {"50%": 108, "90%": 346}, "percent_of_heat_by_frequency_cm-1": {"0 to 50": 23, "50 to 100": 26, "100 to 150": 15, "150 to 200": 10, "200 to 250": 7, "250 to 300": 3, "300 to 350": 7, "350 to 400": 4, "400 to 450": 1, "over 450": 4}, "percent_of_heat_by_branch": {"1": 15, "2": 14, "3": 19, "4": 4, "5": 8, "6": 10, "7 to 39": 31}, "modes_that_carry_the_most_heat": [{"branch": 3, "at": "q = (1/9, 0, 0)", "equivalent_wavevectors": 6, "frequency_cm-1": 60, "speed_km_per_s": 5.4, "lifetime_ps": 14, "percent_of_heat": 4.2}, {"branch": 2, "at": "q = (1/9, 0, 0)", "equivalent_wavevectors": 6, "frequency_cm-1": 37, "speed_km_per_s": 3.8, "lifetime_ps": 24, "percent_of_heat": 3.6}, {"branch": 3, "at": "q = (0, 0, 1/3)", "equivalent_wavevectors": 2, "frequency_cm-1": 21, "speed_km_per_s": 4.3, "lifetime_ps": 94, "percent_of_heat": 3.0}, {"branch": 3, "at": "q = (1/9, 0, 1/3)", "equivalent_wavevectors": 6, "frequency_cm-1": 62, "speed_km_per_s": 5.0, "lifetime_ps": 12, "percent_of_heat": 2.6}, {"branch": 2, "at": "q = (0, 1/9, 1/3)", "equivalent_wavevectors": 6, "frequency_cm-1": 38, "speed_km_per_s": 3.5, "lifetime_ps": 24, "percent_of_heat": 2.5}, {"branch": 3, "at": "q = (0, 1/9, 1/3)", "equivalent_wavevectors": 6, "frequency_cm-1": 64, "speed_km_per_s": 5.0, "lifetime_ps": 10, "percent_of_heat": 2.2}, {"branch": 1, "at": "q = (0, 1/9, 1/3)", "equivalent_wavevectors": 6, "frequency_cm-1": 31, "speed_km_per_s": 2.9, "lifetime_ps": 28, "percent_of_heat": 2.0}, {"branch": 1, "at": "q = (1/9, 0, 0)", "equivalent_wavevectors": 6, "frequency_cm-1": 30, "speed_km_per_s": 3.4, "lifetime_ps": 16, "percent_of_heat": 1.9}], "heat_capacity_weighted_anharmonic_linewidth_percent_of_frequency": 1.9, "cubic_forces_at_classical_thermal_displacements_percent_of_harmonic": 14, "four_phonon_percent_of_heat_carrying_phonons_scattering": 9, "tunnelling_percent_of_conductivity": 7}, "ground_state": {"method": "r²SCAN", "program": "dft", "energy_above_hull_meV_per_atom": 0, "magnetic_order": "none"}, "notes_on_the_results": {"notes": ["The conductivity would be 10% higher without four-phonon scattering, and unchanged in the relaxation-time approximation.", "Our own correction for the longest sound waves, which phono3py's mesh samples poorly, gives 9% of the conductivity.", "The grains' walls are taken to scatter every phonon. The conductivity in grains includes 0.32 W/(m K) of tunnelling, which was calculated again with the walls' scattering added to the modes' widths. The values by axis within one grain include tunnelling.", "Tunnelling isn't calculated again for the mean values without four-phonon scattering and with one isotope of each element, but is held at 0.32 W/(m K).", "By the fitted force constants, the lowest optical mode at Γ is 91 cm⁻¹, moving the atoms mostly perpendicular to c, with 62% of its kinetic energy on Ba and 20% on O (19% on O2); and the lowest mode of the waves that double the cell, at q = (0, 0, 3/2), is 62 cm⁻¹, moving the atoms mostly perpendicular to c, with 94% of its kinetic energy on Ba. A mode can be low because its atoms are heavy, so these shares needn't show which atom is held most loosely.", "A separate calculation of its harmonic spectrum, by frozen waves, found no imaginary mode at its own wavevectors."]}, "run_times": {"this_property": ["Drawing of randomly displaced supercells: 2 s on 4 vCPUs (AMD EPYC).", "r²SCAN single point, 76 runs: from 11 s (39 atoms, 2×2×2 k-mesh) to 34 s (52 atoms, 2×2×2 k-mesh) on 4 vCPUs (AMD EPYC), summing to 26 min.", "r²SCAN single point, 36 runs (65 atoms): from 7 s (6 k-points) to 14 s (12 k-points) on 16 vCPUs (AMD EPYC), summing to 6.0 min.", "r²SCAN DFPT permittivity and Born charges with their ground state (13 atoms, 64 k-points, further k-points of its own for the field's response): 8 s on 16 vCPUs (AMD EPYC).", "phono3py and FourPhonon, phonon Boltzmann transport with three-phonon scattering and randomly sampled four-phonon processes, after a fit of force constants to given forces (13 atoms, 729 three-phonon q-points): 6.5 min on 16 vCPUs (AMD EPYC).", "Together these used 5.1 vCPU-hours."]}}